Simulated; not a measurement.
{"formula": "C2H5AgN2O5", "space_group": "P2_1/c", "property": "surface energy and band edges", "of": {"face": "(0 1 0)", "termination": "Ag, with O at 0.57 Å beneath it as cut"}, "method": {"name": "r²SCAN+rVV10 on a slab, with HSE06 for the band edges that are marked so", "program": "dft", "known_error": "In our tests on ten faces, ionisation energies were on average 0.4 eV off in HSE06 and 0.8 in r²SCAN, and up to 1.1 and 1.7 too low (MgO), and seven faces' affinities 0.3 and 0.4 eV off on average, and up to 0.9 and 1.2; the surface energy is untested."}, "notes": ["Layers, chains or molecules can stay where the learned potential left them, with forces under the limit, so the outer atoms' moves are unsure.", "The slab is bare and stoichiometric. A learned potential (PET-OMat) chose its cut and starting positions, from which r²SCAN+rVV10 relaxed it, with its middle held. A reconstruction may have been missed.", "The remaining notes are on the crystal's structure and ground state.", "r²SCAN+rVV10 puts Cu's and Ag's filled d levels too high, so such a compound's gap is typically 0.8 to 1.5 eV too narrow, and can close."], "values": {"surface_energy_J_per_m2": 0.54, "ionisation_energy_eV": 5.36, "electron_affinity_eV": 2.51, "ionisation_energy_hse06_eV": 6.12, "electron_affinity_hse06_eV": 1.99, "gap_at_face_eV": 2.86, "tensile_surface_stress_averaged_over_directions_N_per_m": -0.1, "outer_atoms_move_out_from_slab_middle_A": {"Ag": -0.45}}, "structure": {"cell": {"a": 5.503, "b": 19.049, "c": 5.261, "beta": 100.06}, "sites": [["Ag", "4e", 0.1722, 0.0168, 0.3527], ["C", "4e", 0.3403, 0.5729, 0.3658], ["C", "4e", 0.4668, 0.1142, 0.9558], ["O", "4e", 0.0244, 0.1389, 0.581], ["O", "4e", 0.1331, 0.5642, 0.4298], ["O", "4e", 0.1932, 0.7083, 0.1964], ["O", "4e", 0.208, 0.211, 0.358], ["O", "4e", 0.4093, 0.547, 0.1686], ["N", "4e", 0.0131, 0.1867, 0.4139], ["N", "4e", 0.4249, 0.6594, 0.7233], ["H", "4e", 0.339, 0.7025, 0.6302], ["H", "4e", 0.2888, 0.6347, 0.8031], ["H", "4e", 0.3406, 0.0772, 0.8421], ["H", "4e", 0.3593, 0.1467, 0.0657], ["H", "4e", 0.4401, 0.1771, 0.6273]], "relaxed_in": "r²SCAN+rVV10", "starting_structure": "a measured one from the Crystallography Open Database", "slab": {"atoms": 120, "thickness_A": 38.1, "surface_cell": {"a": 5.26, "b": 5.5, "gamma": 100.1}}}, "ground_state": {"method": "r²SCAN+rVV10", "program": "dft", "energy_above_hull_meV_per_atom": 376, "magnetic_order": "none"}, "notes_on_the_results": {"notes": ["The cut breaks 7.0 Ag–O (2.28 Å) bonds per nm², besides 7.0 Ag–O (2.69 Å) and 3.5 Ag–Ag (2.73 Å) contacts, for the two new faces together.", "Another cut of this face gives 0.23 J/m².", "The remaining notes are on the crystal's structure and ground state.", "Its volume ends 6% smaller than in the measured structure from which it began. The calculation leaves out thermal and zero-point expansion."]}, "run_times": {"this_property": ["The learned potential PET-OMat, first guess at the structure, which DFT may not use (60 atoms): 37 s on 4 vCPUs (AMD EPYC).", "The learned potential PET-OMat, screening and relaxations of candidate slabs, 6 runs: from 13 s (at most 128 atoms) to 36 min (at most 200 atoms, 8 faces) on 16 vCPUs (AMD EPYC), summing to 86 min.", "r²SCAN+rVV10 relaxation in a fixed cell, 8 runs (cell with vacuum): from 36 s (60 atoms, 12 k-points, 7 steps) to 12 min (300 atoms, 3 k-points, 19 steps) on 16 vCPUs, summing to 23 min.", "r²SCAN+rVV10 single point, 15 runs: from 12 s (60 atoms, 9 k-points, cell with vacuum) to 3.0 min (300 atoms, 3 k-points, cell with vacuum) on 16 vCPUs, summing to 13 min.", "r²SCAN+rVV10 single point with band energies, 6 runs: from 12 s (60 atoms, 20 k-points, bands at 1 k-point) to 8.2 min (300 atoms, 3 k-points, bands at 11 k-points, cell with vacuum) on 16 vCPUs (Intel Xeon), summing to 16 min.", "HSE06 single point with band energies (60 atoms, 20 k-points, bands at 2 k-points): 29 s on 32 vCPUs (AMD EPYC).", "HSE06 single point, 3 runs (cell with vacuum): from 38 s (60 atoms, 9 k-points) to 5.2 min (120 atoms, 3 k-points) on 16 vCPUs, summing to 7.5 min.", "Together these used 39 vCPU-hours.", "These runs were for 4 cuts of its faces together."]}}